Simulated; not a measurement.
{"formula": "Sb2TeCl", "space_group": "R-3m", "property": "Bader charges", "method": {"name": "r²SCAN+rVV10, with Bader's analysis of the density", "program": "our DFT code", "known_error": "In our tests on over 100 crystals, our DFT code's and VASP's mean charges of an element differed by 0.01 e in the median, and by about 0.3 e at most, in perchlorates, where our DFT code's match a calculation with all the electrons."}, "notes": ["Sites are numbered by element in the order of the structure's list, and are given only where an element's atoms differ by 0.05 e or more.", "A Bader charge is not an oxidation state: in a salt it's usually smaller, and in an alloy it also counts how the atoms share the space.", "Our own script averages the atoms' charges, and gives any maximum of the density on a bond between two like atoms of a non-metal or metalloid to those atoms.", "The values leave out spin–orbit coupling.", "The remaining notes are on the crystal's structure and ground state.", "Without spin–orbit coupling, a narrow gap in r²SCAN+rVV10 of a compound of Sb, Te, Hg or Tl can be too wide as well as too narrow."], "caution": "The crystal's structure or ground state is in some doubt; see the notes after the results.", "structure": {"cell": {"a": 4.172, "c": 51.402}, "sites": [["Sb", "6c", 0, 0, 0.0649], ["Sb", "6c", 0, 0, 0.182], ["Te", "6c", 0, 0, 0.3019], ["Cl", "6c", 0, 0, 0.4293]], "relaxed_in": "r²SCAN+rVV10", "starting_structure": "a calculated one, made by putting other elements into a structure from the Materials Project or the Crystallography Open Database and relaxing it with the learned potential PET-OMat"}, "values": {"mean_charges_e": {"Sb": 0.51, "Te": -0.39, "Cl": -0.63}, "charges_of_unlike_sites_e": {"Sb1": 0.96, "Sb2": 0.06}, "mean_basin_volumes_Å3": {"Sb": 29.9, "Te": 39.6, "Cl": 29.7}}, "ground_state": {"method": "r²SCAN+rVV10", "program": "our DFT code", "energy_above_hull_meV_per_atom": 36, "magnetic_order": "none"}, "notes_on_the_results": {"notes": ["The remaining notes are on the crystal's structure and ground state.", "The crystal's relaxation moved far from the starting structure.", "Spin–orbit coupling takes the ground state's density of states at the Fermi level from 0.00 to 0.04 per eV per atom."]}, "run_times": {"this_property": ["Our DFT code, r²SCAN+rVV10 single point with Bader charges (8 atoms, 196 k-points): 32 s on 4 vCPUs (Intel Xeon)."]}}